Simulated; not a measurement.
{"formula": "Ba2GaUO6", "space_group": "Fm-3m", "property": "effective masses", "method": {"name": "r²SCAN+U without spin–orbit coupling or phonons, as the bare bands' conductivity masses, averaged over each edge's carriers at 300 K", "program": "The DFT code and BoltzTraP2 26.3.1"}, "notes": ["The distance to the next band is the least at one k-point, among the states within 0.1 eV of the edge.", "The masses are averaged over magnetic domains.", "The moments are held in their order, which a real crystal may have lost at 300 K. Another order, even of nearly the same energy, can halve or double a heavy mass.", "Values are capped at 50 mₑ. A heavier mass is only rough, and the interpolation's noise can make it far too light.", "These masses can depend strongly on the U, and with the same U two codes differed by a quarter in one of our tests. Real carriers in such a crystal may hop as small polarons, which are left out.", "In reality an actinide's 5f bands are much changed by spin–orbit coupling and by correlation, which are left out, so the figures for any edge that is made of them are only a rough guide.", "The remaining notes are on the crystal's structure and ground state.", "The ground state's moments on uranium are the spins alone, without the orbital moments that spin–orbit coupling brings. The real moments on uranium, and their order, may be quite different, or they may vanish.", "In our tests on UO₂, CeO₂ and CeF₃, the gap in r²SCAN+U was about 1 to 3 eV too narrow (against the measured gaps in Chen and Kaltsoyannis, J. Phys. Chem. C 126, 11426, 2022; Lukens et al., Chemical Science, 2023; and Itoh et al., Journal of Luminescence, 2009).", "With spin–orbit coupling a gap in r²SCAN+U is usually too narrow, so it needn't be nearer the real one than the gap without.", "r²SCAN+U can choose the wrong magnetic order, or give one to a crystal that really has none."], "caution": "Some of these results are doubtful; see the notes after them.", "values": {"electron_mass_mₑ": 2.6, "electron_density_of_states_mass_mₑ": 6.1, "effective_density_of_conduction_states_at_300_K_per_cm3": 3.8e+20, "distance_to_the_next_conduction_band_of_its_spin_eV": 0.22, "hole_mass_mₑ": "over 50", "hole_density_of_states_mass_mₑ": 35, "effective_density_of_valence_states_at_300_K_per_cm3": 5.2e+21, "distance_to_the_next_valence_band_of_its_spin_eV": 1.0}, "structure": {"cell": {"a": 8.33}, "sites": [["Ba", "8c", 0.25, 0.25, 0.25], ["Ga", "4a", 0, 0, 0], ["U", "4b", 0.5, 0.5, 0.5], ["O", "24e", 0.2421, 0, 0]], "relaxed_in": "r²SCAN+U (U = 1 eV on uranium)", "starting_structure": "a calculated one from the Alexandria database"}, "ground_state": {"method": "r²SCAN+U", "program": "dft", "energy_above_hull_meV_per_atom": 0, "magnetic_order": "antiferromagnetic"}, "notes_on_the_results": {"notes": ["Holes: 510 mₑ in all directions. Their density-of-states mass, with all bands and valleys, is 34.8 mₑ. At the edge's own wavevector, the next band of its spin lies 1.05 eV lower. Among the states within 0.1 eV of the edge, that vertical distance falls to about 1.00 eV.", "The magnetic cell is twice as large as the crystal's primitive cell. That folds the bands, so the next band can be the same one, brought from another wavevector."], "on_the_method": {"known_error": "We have no test on magnets or on bands as narrow as its holes', whose masses depend strongly on the functional and the U, and whose real carriers often hop as small polarons."}}, "run_times": {"this_property": ["r²SCAN+U single point with band energies, 6 runs (20 atoms, 256 k-points, spin-polarised): from 35 s (bands at 1 k-point) to 2.5 min (bands at 320 k-points) on 16 vCPUs (Intel Xeon), summing to 8.2 min.", "BoltzTraP2, band interpolation and Boltzmann transport (20 atoms, 18 bands, 254 irreducible k-points): 7 s on 4 vCPUs (AMD EPYC).", "Together these used 2.2 vCPU-hours."]}}